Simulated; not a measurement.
{"formula": "Ti5Cr", "space_group": "Cmmm", "property": "relaxed structure and formation energy", "method": {"name": "r²SCAN", "program": "dft", "known_error": "On magnetic metals in our tests, it missed measured formation enthalpies by 0.08 eV per atom and volumes by 2% on average. Its competing phases and elements may have used any of our builds. Put on one zero, their energies agreed within 0.13 meV per atom in nine of ten, but about one magnetic run in fifty ended in another state."}, "notes": ["A learned potential took the relaxation's first steps, and DFT finished it. No distortion of lower symmetry was looked for, except any that an order of spins or orbitals brings, so the crystal may be unstable against one.", "The hull is built from a list of measured and predicted phases of these elements, in the same method. Most of those were relaxed by a learned potential and then loosely by DFT, which in a few left the potential's cell as it was.", "In our tests the cohesive energies of 22 transition metals missed by 0.4 eV per atom on average, and a compound carries its elements' errors in proportion.", "The states at the Fermi level are averaged over about 0.1 eV.", "A label such as Ti1 counts that element's sites, in the structure's order.", "The formation energy is relative to ω-Ti (lower in r²SCAN than its usual form) and antiferromagnetic bcc Cr.", "r²SCAN puts the magnetic metals Cr, Fe and Co too low in energy beside many of their compounds, so one that has been made can seem unstable, most of all where that element is among its competing phases. In our tests, the formation energies of CoSb, Co₂P, Zr₂Co, HfCo₂, FeGe, FeSi and Cr₃Si lay about 0.1 to 0.2 eV per atom above measured ones, but those of Pt's alloys with Cr or Fe (CrPt₃, FePt, FePt₃ and Fe₃Pt) lay about as far below.", "r²SCAN can give a metal moments that are too large, or that the real one lacks, and can choose the wrong order."], "structure": {"cell": {"a": 4.59, "b": 13.758, "c": 3.234}, "sites": [["Ti", "2a", 0, 0, 0], ["Ti", "4i", 0, 0.3367, 0], ["Ti", "4j", 0, 0.1655, 0.5], ["Cr", "2c", 0.5, 0, 0.5]], "relaxed_in": "r²SCAN", "before_relaxation": {"source": "a calculated one from the Alexandria database", "space_group": "Cmmm", "cell": {"a": 4.529, "b": 13.944, "c": 3.078}, "sites": [["Ti", "2a", 0, 0, 0], ["Ti", "4i", 0, 0.3615, 0], ["Ti", "4j", 0, 0.1804, 0.5], ["Cr", "2c", 0.5, 0, 0.5]]}}, "values": {"formation_energy_eV_per_atom": 0.056, "energy_above_hull_meV_per_atom": 56, "cohesive_energy_eV_per_atom": 4.43, "band_gap_eV": 0.0, "states_at_fermi_level_per_eV_per_atom": 0.84, "unenhanced_sommerfeld_coefficient_mJ_per_K2_per_mol_of_atoms": 1.99, "density_g_per_cm3": 4.74, "volume_Å3_per_atom": 17.02, "magnetic_order": "antiferromagnetic", "kind_of_order_is_decided_in_this_method": true, "net_moment_μB_per_formula_unit": 0.0, "dimensions_of_bonding": 3, "is_polar": false, "nearest_neighbours_Å": {"Ti–Cr": 2.77, "Ti–Ti": 2.79}, "neighbours": {"Ti1": "10 Ti (4 at 2.79, 4 at 3.21 and 2 at 3.23 Å) and 4 Cr at 2.81 Å", "Ti2": "2 Cr at 2.77 Å and 12 Ti (6 at 2.81 to 2.86 and 6 at 3.21 to 3.31 Å)", "Ti3": "12 Ti (8 at 2.79 to 2.86 and 4 at 3.23 to 3.27 Å) and 2 Cr at 3.23 Å", "Cr": "12 Ti (4 at 2.77, 4 at 2.81 and 4 at 3.23 Å) and 2 Cr at 3.23 Å"}, "lowest_mixture_of_other_formulas": [{"formula": "Ti", "share_of_atoms": 0.833}, {"formula": "Cr", "share_of_atoms": 0.167}], "energy_above_that_mixture_meV_per_atom": 56}, "notes_on_the_results": {"notes": ["Another structure of this formula, one from Alexandria in space group Cmmm too but with its atoms arranged differently, lies 32 meV per atom above the crystal."]}, "run_times": {"relaxation_and_ground_state": ["The learned potential PET-OMat, first guess at the structure, which DFT may not use (6 atoms): 14 s on 4 vCPUs (Intel Xeon).", "r²SCAN single point, 11 runs (6 atoms): from 9 s (432 k-points, light settings) to 36 s (960 k-points, spin-polarised) on 4 vCPUs (AMD EPYC), summing to 3.8 min.", "r²SCAN single point, 16 runs (spin-polarised): from 9 s (12 atoms, 216 k-points, light settings) to 2.0 min (24 atoms, 150 k-points, light settings) on 16 vCPUs (AMD EPYC), summing to 7.0 min.", "r²SCAN relaxation, 8 runs (spin-polarised): from 12 s (6 atoms, 384 k-points, 6 steps) to 95 s (24 atoms, 96 k-points, 6 steps) on 16 vCPUs (AMD EPYC), summing to 5.5 min.", "r²SCAN single point, 2 runs (12 atoms, spin-polarised, light settings): 42 s (240 k-points) and 53 s (216 k-points) on 16 vCPUs (AMD EPYC).", "r²SCAN single point, 5 runs (6 atoms, spin-polarised): from 37 s to 4.5 min (both of those: 432 k-points, light settings) on 4 vCPUs (AMD EPYC), summing to 8.0 min.", "r²SCAN relaxation, unconverged (12 atoms, 162 k-points, spin-polarised, 27 steps): 4.3 min on 16 vCPUs (AMD EPYC).", "r²SCAN single point with band energies (12 atoms, 480 k-points, bands at 194 k-points, spin-polarised): 26 s on 16 vCPUs (AMD EPYC).", "Together these used 5.8 vCPU-hours."]}}